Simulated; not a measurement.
{"material": "amorphous Si₀.₈Ba₀.₂O₁.₈ on 4H-SiC", "family": "amorphous insulators on GaN and silicon carbide", "design": {"channel": "4H-SiC", "host": "Si", "guest": "Ba", "share": 0.2, "nitrogen": 0}, "what": "one cell of amorphous Si₀.₈Ba₀.₂O₁.₈", "formula": "Ba8O72Si32", "method": "Quenched from the melt with the learned potential PET-MAD, which also gave the vibrations, and relaxed with its cell in r²SCAN (our DFT code). The gap with vibrations is from one snapshot, so its difference from the gap at rest is noisy. A gap is at Γ. It passes over one filled level for every 20 anions, and up to as many empty ones that are spread over fewer than ten atoms. The optical permittivity is from r²SCAN in VASP.", "check_against_measurements": {"summary": "Barriers for holes were compared with 18 photoemission values from three groups, mostly of simple oxides on GaN. A change of insulator within one group's values was 0.63 eV off, against 1.03 eV for predicting no change, but among the metal oxides alone it was hardly better than predicting no change. Barriers for electrons failed the same check (1.6 eV off, no better than no change), and oxynitrides, the interface's own dipole and the other properties are unchecked.", "properties": {"barrier for holes": {"bar": "missed, with an error in a change of 0.63 eV, where 0.5 was allowed and predicting no change gives 1.03", "least_change_taken_as_resolved": "0.65 eV"}}, "failed": {"barrier for electrons": "an error in a change of 1.63 eV, against a bar of 0.50 and 1.60 for predicting no change"}}, "known_limit": "Against 12 measured cases on GaN and SiC, ten of this method's conduction edges were within about 0.8 eV, as often high as low. MgO's was about 3 eV too low, and that of an oxide of Al and Ti 1.5 eV too high. So a change in the barrier for electrons between insulators was no better than predicting none.", "caveats": ["By our own rule, a cell is partly crystallised if its cations' strongest Bragg peak is over half a perfect crystal's. Glassy ones have 0.15 to 0.4 of it, and some lie between.", "The hybrid's gaps of these glasses can miss those of real films by about 2 eV either way. Silica's is 9.9 eV against a measured 8.9 (Afanas'ev and Stesmans, 2000), and MgO's barriers on GaN are 2.3 eV for holes and 0.1 for electrons, against a measured 1.2 and 2.8 (Supardan and colleagues, 2019)."], "quench_ps": 13.8, "partly_crystallised": false, "density_g_cm3": 2.898, "optical_permittivity_zz": 2.302, "gap_ev": {"r2scan": 4.624, "hse06": 5.645, "dielectric_dependent_pbe0": 8.179, "dielectric_dependent_pbe0_with_vibrations": 7.952}, "cations": {"Ba": {"anions_around": 5.875, "median_bond_angstrom": 2.757}, "Si": {"anions_around": 4.0, "median_bond_angstrom": 1.626}}, "largest_force_left_ev_angstrom": 0.051, "structure_from_learned_potential": {"lattice_angstrom": [[12.244, 0.0, 0.0], [0.0, 12.244, 0.0], [0.0, 0.0, 12.244]], "sites_fractional": [["Si", 0.8218, 0.3544, 0.7966], ["Ba", 0.6782, 0.5396, 0.5734], ["O", 0.1002, 0.0166, 0.31], ["Si", 0.7895, 0.8998, 0.4047], ["O", 0.305, 0.4752, 0.718], ["O", 0.4845, 0.5849, 0.6468], ["Si", 0.2513, 0.3658, 0.7712], ["Si", 0.8824, 0.186, 0.1907], ["Si", 0.5991, 0.2278, 0.844], ["O", 0.2089, 0.0091, 0.8811], ["Si", 0.2197, 0.6072, 0.3789], ["O", 0.2854, 0.2671, 0.6886], ["O", 0.4702, 0.8623, 0.4096], ["O", 0.687, 0.3716, 0.2002], ["O", 0.2274, 0.8354, 0.0875], ["O", 0.0275, 0.0819, 0.8257], ["O", 0.0133, 0.8869, 0.159], ["O", 0.1253, 0.3772, 0.7957], ["O", 0.5558, 0.6589, 0.3885], ["Si", 0.4606, 0.5658, 0.3649], ["O", 0.5596, 0.9986, 0.6972], ["O", 0.6817, 0.2208, 0.3628], ["O", 0.3782, 0.6452, 0.8227], ["Si", 0.056, 0.0545, 0.6906], ["O", 0.0421, 0.7618, 0.5832], ["Si", 0.1708, 0.7351, 0.5779], ["O", 0.1943, 0.7166, 0.9124], ["O", 0.9245, 0.2943, 0.134], ["O", 0.8159, 0.2138, 0.5262], ["O", 0.9623, 0.0893, 0.1428], ["O", 0.7701, 0.7252, 0.8881], ["Si", 0.5602, 0.7898, 0.3549], ["Si", 0.789, 0.1594, 0.4081], ["Si", 0.1846, 0.4628, 0.1968], ["O", 0.2124, 0.4824, 0.329], ["O", 0.27, 0.549, 0.1323], ["Si", 0.4018, 0.5468, 0.1181], ["Si", 0.0609, 0.011, 0.1895], ["O", 0.1993, 0.3425, 0.158], ["Ba", 0.2772, 0.9784, 0.4036], ["Ba", 0.3829, 0.3033, 0.3248], ["Si", 0.5643, 0.7262, 0.1045], ["O", 0.767, 0.0283, 0.4253], ["O", 0.8744, 0.7873, 0.709], ["O", 0.8248, 0.8164, 0.0794], ["O", 0.0692, 0.6934, 0.0749], ["Ba", 0.4688, 0.7941, 0.6106], ["O", 0.3662, 0.9657, 0.0045], ["O", 0.4863, 0.4595, 0.8298], ["Si", 0.4379, 0.3809, 0.9255], ["Ba", 0.074, 0.2669, 0.9862], ["O", 0.5376, 0.2052, 0.2083], ["O", 0.6621, 0.7384, 0.6907], ["O", 0.6399, 0.1013, 0.8725], ["Ba", 0.8233, 0.466, 0.0956], ["Si", 0.2773, 0.958, 0.1088], ["O", 0.2548, 0.8238, 0.5397], ["Si", 0.3316, 0.9661, 0.8772], ["Si", 0.2768, 0.7268, 0.8116], ["O", 0.6096, 0.8215, 0.0163], ["Si", 0.4651, 0.093, 0.7123], ["O", 0.4781, 0.4589, 0.4327], ["O", 0.0566, 0.8724, 0.9428], ["O", 0.1744, 0.6219, 0.5021], ["O", 0.9494, 0.0779, 0.6205], ["O", 0.8895, 0.1807, 0.3248], ["O", 0.8933, 0.3896, 0.9003], ["O", 0.8397, 0.8887, 0.2824], ["O", 0.5591, 0.7908, 0.2192], ["O", 0.1449, 0.6823, 0.2939], ["Si", 0.731, 0.7585, 0.008], ["Si", 0.4177, 0.5404, 0.7463], ["O", 0.8662, 0.849, 0.4981], ["O", 0.7494, 0.1632, 0.167], ["O", 0.4073, 0.058, 0.8254], ["O", 0.8094, 0.4519, 0.7108], ["O", 0.276, 0.2004, 0.4718], ["Si", 0.0558, 0.6515, 0.2002], ["O", 0.3347, 0.8499, 0.8115], ["Si", 0.849, 0.1618, 0.642], ["Ba", 0.5508, 0.0276, 0.1163], ["O", 0.3768, 0.0884, 0.6164], ["Si", 0.754, 0.7864, 0.7659], ["O", 0.6792, 0.8279, 0.3999], ["Si", 0.6593, 0.2497, 0.2311], ["O", 0.3554, 0.9814, 0.2078], ["O", 0.5178, 0.2743, 0.9378], ["O", 0.2056, 0.6983, 0.7043], ["O", 0.8722, 0.6322, 0.5597], ["Si", 0.2706, 0.1746, 0.5969], ["O", 0.3477, 0.6387, 0.3782], ["O", 0.5267, 0.209, 0.7319], ["Si", 0.0882, 0.964, 0.8549], ["O", 0.1605, 0.1066, 0.6327], ["O", 0.6792, 0.6553, 0.0827], ["O", 0.4601, 0.5283, 0.2346], ["O", 0.1657, 0.0337, 0.1029], ["Si", 0.9095, 0.7539, 0.5814], ["O", 0.7484, 0.0899, 0.6867], ["O", 0.8821, 0.2512, 0.7315], ["Ba", 0.9983, 0.5367, 0.7262], ["O", 0.0606, 0.519, 0.1842], ["O", 0.3164, 0.3412, 0.8886], ["Si", 0.9022, 0.8236, 0.1882], ["O", 0.0845, 0.9271, 0.7261], ["O", 0.9339, 0.6986, 0.2287], ["O", 0.4541, 0.6624, 0.0728], ["Si", 0.6729, 0.022, 0.7676], ["O", 0.7268, 0.9118, 0.8098], ["O", 0.6997, 0.3078, 0.8304], ["Si", 0.1351, 0.7844, 0.0094], ["O", 0.4351, 0.4463, 0.0396]]}, "structure_after_r2scan": {"lattice_angstrom": [[12.231, -0.125, -0.352], [-0.125, 12.182, -0.336], [-0.352, -0.336, 12.131]], "sites_fractional": [["Si", 0.8223, 0.3602, 0.8049], ["Ba", 0.6647, 0.5236, 0.5778], ["O", 0.104, 0.0319, 0.3034], ["Si", 0.8053, 0.8949, 0.4089], ["O", 0.288, 0.4792, 0.7313], ["O", 0.4681, 0.5681, 0.6419], ["Si", 0.2443, 0.3599, 0.7692], ["Si", 0.8807, 0.1968, 0.1976], ["Si", 0.6012, 0.2342, 0.8373], ["O", 0.2174, 0.998, 0.8733], ["Si", 0.2228, 0.6035, 0.3844], ["O", 0.2876, 0.2722, 0.6762], ["O", 0.4748, 0.8621, 0.4074], ["O", 0.702, 0.3824, 0.2437], ["O", 0.2354, 0.8647, 0.1014], ["O", 0.0349, 0.076, 0.8287], ["O", 0.0104, 0.8962, 0.1484], ["O", 0.1167, 0.3586, 0.7822], ["O", 0.559, 0.6599, 0.4027], ["Si", 0.4636, 0.5627, 0.3686], ["O", 0.5505, 0.9944, 0.6933], ["O", 0.6806, 0.2006, 0.3662], ["O", 0.3965, 0.6482, 0.8277], ["Si", 0.0539, 0.0515, 0.6907], ["O", 0.0366, 0.7257, 0.6062], ["Si", 0.1659, 0.7276, 0.586], ["O", 0.2249, 0.7306, 0.9244], ["O", 0.9277, 0.3055, 0.1515], ["O", 0.8212, 0.2205, 0.5353], ["O", 0.9512, 0.0965, 0.1419], ["O", 0.7497, 0.7262, 0.8799], ["Si", 0.5668, 0.7871, 0.3612], ["Si", 0.7966, 0.1571, 0.414], ["Si", 0.1831, 0.4602, 0.1883], ["O", 0.2114, 0.4797, 0.324], ["O", 0.2685, 0.5442, 0.1289], ["Si", 0.3992, 0.5472, 0.116], ["Si", 0.0563, 0.0244, 0.1819], ["O", 0.1946, 0.3376, 0.1483], ["Ba", 0.2719, 0.9651, 0.4003], ["Ba", 0.362, 0.2813, 0.3111], ["Si", 0.5593, 0.7232, 0.1018], ["O", 0.7892, 0.0254, 0.4315], ["O", 0.8635, 0.7828, 0.7079], ["O", 0.8185, 0.8143, 0.0765], ["O", 0.0945, 0.7012, 0.0758], ["Ba", 0.4555, 0.7775, 0.6028], ["O", 0.3696, 0.9956, 0.0169], ["O", 0.4813, 0.4542, 0.8282], ["Si", 0.4381, 0.3771, 0.9225], ["Ba", 0.0516, 0.2683, 0.978], ["O", 0.5377, 0.2221, 0.2064], ["O", 0.6506, 0.7334, 0.676], ["O", 0.651, 0.1124, 0.8631], ["Ba", 0.8196, 0.4706, 0.1148], ["Si", 0.2754, 0.9949, 0.1133], ["O", 0.2312, 0.8198, 0.5315], ["Si", 0.3446, 0.9764, 0.8845], ["Si", 0.3005, 0.7344, 0.8221], ["O", 0.6002, 0.8217, 0.0208], ["Si", 0.4595, 0.0899, 0.71], ["O", 0.4815, 0.451, 0.4233], ["O", 0.0668, 0.8668, 0.9363], ["O", 0.1736, 0.6098, 0.5062], ["O", 0.9434, 0.0768, 0.624], ["O", 0.8915, 0.1877, 0.3329], ["O", 0.8824, 0.3897, 0.9225], ["O", 0.8508, 0.8814, 0.286], ["O", 0.5625, 0.7812, 0.224], ["O", 0.1529, 0.6827, 0.2995], ["Si", 0.7183, 0.7566, 0.0026], ["Si", 0.4113, 0.5355, 0.7481], ["O", 0.8839, 0.8407, 0.501], ["O", 0.7462, 0.1771, 0.1682], ["O", 0.4118, 0.0693, 0.829], ["O", 0.8248, 0.4492, 0.7133], ["O", 0.2644, 0.1848, 0.4647], ["Si", 0.0675, 0.6548, 0.1928], ["O", 0.3652, 0.8556, 0.8261], ["Si", 0.8449, 0.1596, 0.6489], ["Ba", 0.5562, 0.0261, 0.1546], ["O", 0.3637, 0.0781, 0.6149], ["Si", 0.7435, 0.7851, 0.7588], ["O", 0.6884, 0.8315, 0.4022], ["Si", 0.6614, 0.2593, 0.2444], ["O", 0.3492, 0.0367, 0.2189], ["O", 0.5246, 0.2779, 0.9344], ["O", 0.2283, 0.7097, 0.7077], ["O", 0.855, 0.6225, 0.5461], ["Si", 0.2632, 0.168, 0.5916], ["O", 0.3521, 0.6336, 0.3954], ["O", 0.5231, 0.2082, 0.7233], ["Si", 0.0934, 0.956, 0.8487], ["O", 0.1541, 0.1061, 0.634], ["O", 0.6698, 0.6515, 0.0714], ["O", 0.4625, 0.5425, 0.2344], ["O", 0.1557, 0.0543, 0.0946], ["Si", 0.9034, 0.7405, 0.5853], ["O", 0.7412, 0.083, 0.6727], ["O", 0.8776, 0.2454, 0.7509], ["Ba", 0.0075, 0.4899, 0.6439], ["O", 0.063, 0.5213, 0.1705], ["O", 0.3144, 0.3336, 0.8855], ["Si", 0.9068, 0.8255, 0.1821], ["O", 0.0785, 0.9219, 0.7157], ["O", 0.9454, 0.7009, 0.2126], ["O", 0.444, 0.6623, 0.0675], ["Si", 0.6706, 0.0232, 0.7596], ["O", 0.7227, 0.9139, 0.803], ["O", 0.693, 0.3234, 0.8178], ["Si", 0.1529, 0.7953, 0.0131], ["O", 0.4371, 0.4444, 0.0403]]}, "run_times": ["r²SCAN and HSE06 on the channel's crystal in our DFT code (8 atoms): 8 s on 16 vCPUs (Intel Xeon).", "melt, quench and vibrations of the glass with PET-MAD, 6 runs (112 atoms): 2,638 to 3,218 s each on 4 vCPUs (AMD EPYC).", "r²SCAN relaxation of the glass in our DFT code, 6 runs (112 atoms): 131 to 828 s each on 16 vCPUs (AMD EPYC, Intel Xeon).", "levels of the glass in our DFT code, once with HSE06 and twice with dielectric-dependent PBE0, 6 runs (112 atoms): 359 to 433 s each on 16 vCPUs (AMD EPYC).", "melt and quench of the insulator on the channel with PET-MAD, 10 runs (278 atoms): 1,139 to 3,439 s each on 16 vCPUs (AMD EPYC, Intel Xeon).", "r²SCAN relaxation of the stack in our DFT code, 10 runs (374 atoms): 170 to 473 s each on 16 vCPUs (Intel Xeon)."]}